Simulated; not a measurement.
{"formula": "YbBr3", "space_group": "C2/m", "property": "Bader charges", "method": {"name": "r²SCAN+rVV10, with Bader's analysis of the density", "program": "our DFT code", "known_error": "In our tests on over 100 crystals, our DFT code's and VASP's mean charges of an element differed by 0.01 e in the median, and by about 0.3 e at most, in perchlorates, where our DFT code's match a calculation with all the electrons."}, "notes": ["A Bader charge is not an oxidation state: in a salt it's usually smaller, and in an alloy it also counts how the atoms share the space.", "Our own script averages the atoms' charges, and gives any maximum of the density on a bond between two like atoms of a non-metal or metalloid to those atoms.", "The values leave out spin–orbit coupling.", "The remaining notes are on the crystal's structure and ground state.", "r²SCAN binds trivalent Yb too weakly, by about 0.6 eV for each Yb atom beyond its usual error, and divalent YbCl₂ by 0.4, in our tests against measurement. It also puts Yb's filled 4f levels too high, which narrows the gap of a compound of divalent Yb or closes it.", "The ground state's two gaps alone don't show whether spin–orbit coupling has inverted the bands.", "Beside the open 4f shell of trivalent Ce, Eu or Yb, the gap in r²SCAN+rVV10 usually opens at the 4f levels, and was 4 to 8 times too narrow in our tests on five oxides.", "With spin–orbit coupling a gap in r²SCAN+rVV10 is usually too narrow, unless the bands are inverted, so it needn't be nearer the real one than the gap without.", "r²SCAN+rVV10 can choose the wrong magnetic order, or give one to a crystal that really has none."], "caution": "The crystal's structure or ground state is in some doubt; see the notes after the results.", "structure": {"cell": {"a": 7.006, "b": 12.118, "c": 6.613, "beta": 110.62}, "sites": [["Yb", "4g", 0, 0.1662, 0], ["Br", "4i", 0.2364, 0, 0.2511], ["Br", "8j", 0.247, 0.1715, 0.7543]], "relaxed_in": "r²SCAN+rVV10", "starting_structure": "a guess, made by putting other elements into another crystal's structure, and relaxing or resizing it with learned potentials"}, "values": {"mean_charges_e": {"Yb": 1.93, "Br": -0.64}, "mean_basin_volumes_Å3": {"Yb": 14.6, "Br": 38.5}}, "ground_state": {"method": "r²SCAN+rVV10", "program": "our DFT code", "energy_above_hull_meV_per_atom": 0, "magnetic_order": "antiferromagnetic", "kind_of_order_is_decided_in_this_method": false}, "notes_on_the_results": {"notes": ["The remaining notes are on the crystal's structure and ground state.", "The magnetic order is undecided, since the states that were compared may fill their orbitals differently."]}, "run_times": {"this_property": ["Our DFT code, r²SCAN+rVV10 single point with Bader charges (8 atoms, 135 k-points, spin-polarised): 69 s on 16 vCPUs (Intel Xeon)."]}}